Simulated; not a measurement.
{"formula": "Ni3AuAs8", "space_group": "R-3", "property": "plasma frequency and Fermi velocity", "method": {"name": "r²SCAN", "program": "The DFT code and BoltzTraP2 26.3.1", "known_error": "In our tests on 28 metals, its plasma frequencies missed the measured ones by 13% in the median and were mostly too high, most of all in the magnets Fe and FeSn, at 1.7 and 2.6 times the measured."}, "notes": ["BoltzTraP2 interpolated the bands from 452 irreducible k-points. The sums over the Fermi surface are at 300 K, without spin–orbit coupling. The plasma frequency is Drude's, unscreened. All electrons are taken to have one mean free path λ, which isn't calculated. Correlations that make electrons heavier are left out."], "values": {"plasma_frequency_eV": 3.24, "rms_fermi_velocity_1e5_m_per_s": 4.85, "resistivity_times_mean_free_path_1e-16_ohm_m2": 23.5, "lowest_plasma_frequency_eV": 3.23, "highest_plasma_frequency_eV": 3.24, "resistivity_times_mean_free_path_along_best_axis_1e-16_ohm_m2": 23.4, "resistivity_times_mean_free_path_along_worst_axis_1e-16_ohm_m2": 23.7}, "structure": {"cell": {"a": 8.307, "c": 10.123}, "sites": [["Ni", "9d", 0.5, 0, 0.5], ["Au", "3b", 0, 0, 0.5], ["As", "6c", 0, 0, 0.1218], ["As", "18f", 0.005, 0.2663, 0.367]], "relaxed_in": "r²SCAN", "starting_structure": "a calculated one, made by putting other elements into a structure from the Materials Project or the Crystallography Open Database and relaxing it with the learned potential PET-OMat"}, "ground_state": {"method": "r²SCAN", "program": "dft", "energy_above_hull_meV_per_atom": 20, "magnetic_order": "none"}, "notes_on_the_results": {"notes": ["The plasma frequency is 3.24 eV in the ab plane and 3.23 along c, with a root mean square of 3.24. On their own k-mesh, these sums have 0.29 states per eV and atom at the Fermi level.", "The resistivity times λ is 23.4 × 10⁻¹⁶ Ω m² in the ab plane and 23.7 along c, with a harmonic mean of 23.5."]}, "run_times": {"this_property": ["r²SCAN single point with band energies, 5 runs (12 atoms, 250 k-points): from 11 s (bands at 78 k-points) to 32 s (bands at 320 k-points) on 16 vCPUs (AMD EPYC), summing to 1.8 min.", "BoltzTraP2, band interpolation and Boltzmann transport, 3 runs (12 atoms, 5 bands): from 4 s (78 irreducible k-points) to 4 s (452 irreducible k-points) on 4 vCPUs (AMD EPYC), summing to 12 s.", "Together these used 30 vCPU-minutes."]}}